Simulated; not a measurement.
{"formula": "AgF", "space_group": "Fm-3m", "property": "a structure, formation energy and energy above competing phases from up to four learned potentials", "method": {"name": "a look by learned potentials, starting from the crystal as relaxed in r²SCAN", "program": "UPET 0.3.1; MACE 0.3.16; ASE 3.30", "run_in": "the learned potential PET-MAD", "as_run": ["Learned potentials relaxed the crystal again, with its symmetry kept, so the structure and all values here come from their relaxations and not from DFT's. They give no moments and no gap. This is PET-MAD's structure."], "in_general": "Up to four learned potentials, and not DFT, relax the crystal, its elements and its likeliest competing phases: PET-MAD 1.6 and PET-OMATPES, which learned r²SCAN, and PET-OMat and MACE-MPA-0, which learned PBE. The first that suits it gives the values. None has dispersion or tells magnetic orders apart. For nine in ten dense, nonmagnetic crystals, volume was within 1% of r²SCAN's, and energy above competing phases within 25 meV per atom. ASE relaxes each structure, and our own scripts compare their energies. A gas is taken as a solid, with a fixed correction to r²SCAN's gas in the potentials that learned that functional."}, "notes": ["potential | learned from | space group | volume (Å³ per atom) | formation energy (eV per atom) | height above the lowest mixture (meV per atom) | height above the formula's lowest other listed structure (meV per atom)", "Fixed settings of the potentials' relaxations of a crystal and its competing phases, unless a run says otherwise: BFGS moves the atoms and the cell together, in steps of up to 0.15 Å, until the forces are under 0.003 eV/Å or ten energies in a row lie within 0.04 meV per atom. It stops after 300 steps, or fewer in a cell of over 20 atoms, and has then settled only if its energy moved by under 2 meV per atom in the last fifth of those steps."], "values": {"volume_in_a_learned_potential_at_its_own_relaxed_structure_in_Å³_per_atom": 14.92, "formation_energy_in_a_learned_potential_at_its_own_relaxed_structures_in_eV_per_atom": -1.151, "energy_above_competing_phases_in_a_learned_potential_at_its_own_relaxed_structures_in_meV_per_atom": 20}, "structure": {"cell": {"a": 4.921}, "sites": [["Ag", "4a", 0, 0, 0], ["F", "4b", 0.5, 0.5, 0.5]], "relaxed_in": "r²SCAN", "starting_structure": "a measured one from the Crystallography Open Database"}, "notes_on_the_results": {"notes": ["Learned potentials relaxed the crystal again, with its symmetry kept, so the structure and all values here come from their relaxations and not from DFT's. They give no moments and no gap. This is PET-MAD's structure.", "Relaxed AgF: space group Fm-3m, 2 atoms in the primitive cell, 14.92 Å³ per atom, 7.06 g/cm³", "{\"group\": \"Fm-3m\", \"cell\": {\"a\": 4.924}, \"sites\": [[\"Ag\", \"4a\", 0, 0, 0], [\"F\", \"4b\", 0.5, 0.5, 0.5]]}", "Neighbours: Ag has 6 F at 2.46 Å [AgF₆ octahedron]. F has 6 Ag at 2.46 Å. The shortest Ag–Ag distance is 3.48 Å.", "PET-MAD | r²SCAN | Fm-3m | 14.92 | −1.151 | −13 | 20", "PET-OMATPES | r²SCAN | Fm-3m | 14.78 | −1.141 | 2 | 17", "PET-OMat | PBE | Fm-3m | 15.80 | −0.953 | 17 | 7", "MACE-MPA-0 | PBE | Fm-3m | 15.99 | −0.947 | 21 | 9", "Each potential's energies are on its own scale. It relaxed the elements too, and the listed phases that were likeliest to compete: 10 compounds of other formulas and 2 other structures of this formula. In PET-MAD the energy above these competing phases is 20 meV per atom, which is the height above the lowest other listed structure.", "In PET-MAD and PET-OMATPES, the lowest mixture is 56% Ag₅F₄ (from our own calculations, space group C2/m) and 44% Ag₃F₄ (structure by analogy, space group I-42d), by atoms. In PET-OMat and MACE-MPA-0, it is 60% Ag₅F₄ (from our own calculations, space group C2/m) and 40% Ag₅F₇ (from Alexandria, space group P-1), by atoms. In PET-MAD, PET-OMat and MACE-MPA-0, the formula's lowest other listed structure is AgF (from OQMD, space group P2_1/m). In PET-OMATPES, it is AgF (from our own calculations, space group P6_3/mmc).", "Relaxing the crystal took 2 steps in PET-MAD, 2 steps in PET-OMATPES (from PET-MAD's result), 3 steps in PET-OMat and 3 steps in MACE-MPA-0."]}, "run_times": {"this_calculation": ["The learned potentials MACE-MPA-0, PET-MAD, PET-OMat and PET-OMATPES, relaxation in each, 17 runs: from 19 s (2 atoms) to 69 s (11 atoms) on 4 vCPUs (AMD EPYC), summing to 11 min."]}}